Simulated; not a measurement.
{"material": "amorphous SiO₂/largely crystalline HfO₂ with an oxide layer of 75% Ta and 25% Ca", "family": "dipole layers between amorphous silica and largely crystalline hafnia", "design": {"dopant": "Ca", "codopant": "Ta", "share": 75}, "added_cations_1e14_per_cm2": {"Ca": 1.81, "Ta": 5.44}, "method": "Learned potentials made this structure. NEP89 quenched the two films, and PET-MAD relaxed them, and then, with every mass set to 25 u, melted the middle of the stack at 5000 K, held it at 3200 K for 4.5 ps, cooled it to 1400 K in 9 ps and then to 100 K, and relaxed it. r²SCAN at 500 eV (PAW, Γ point, dipole correction) then relaxed it for up to 12 steps, towards 0.12 eV/Å. Atoms tagged 0 stayed where the potentials put them, and those tagged 2 moved as one body. The undoped stacks' and crystalline oxides' values were calculated beforehand in the DFT code, with the same PAW files. A threshold shift is the vacuum step of a blank, which is the same stack with a layer of HfO₂, less this stack's.", "check_against_measurements": "This method missed its check: for six elements, differences between mean shifts were 0.32 V off, where 0.25 was allowed and predicting no change gives 0.44. That supports a large change's direction, and not its size. The other quantities are unchecked. No measured shift was compared for Ca.", "limits": "There is no silicon channel, gate metal or fixed charge, and the layer was put at the interface by hand. The potentials have no explicit long-range electrostatics. PET-MAD's energies favour large dipoles more than r²SCAN's do, so it probably exaggerates differences between layers. The slab's free faces can set its gap. The melt's height is fixed by an assumed volume for each oxide, which the added thickness mostly repeats.", "note": "This is one small glass. Its step scatters from glass to glass by 0.6 to 1.2 V, depending on the layer, so only the mean of many is a prediction. A state's shares are as the DFT code divides it among the atoms, and another division would give other shares.", "zero_of_the_shifts": "The blank only adds HfO₂ to HfO₂, which should shift nothing, yet its vacuum step lies 0.26 ± 0.05 V from that of the stack with no layer, for an unknown cause. So the zero of these shifts is unsure by about that much, and those from the blank were mostly more negative than the measured ones.", "threshold_shift_of_all_cells_V": {"mean": -0.268, "standard_error": 0.07, "cells": 128, "mean_from_the_stack_with_no_layer": -0.003}, "r2SCAN": {"vacuum_step_hafnia_less_silica_eV": -1.789, "slab_gap_eV": 3.96, "highest_filled_state_shares": {"O": 0.95, "Si": 0.02, "Hf": 0.01, "Ca": 0.01, "Ta": 0.01}, "lowest_empty_state_shares": {"O": 0.37, "Si": 0.01, "Hf": 0.07, "Ca": 0.0, "Ta": 0.54}, "threshold_shift_V": 1.041, "largest_force_left_eV_per_angstrom": 0.097, "dopants": {"Ca": {"effective_coordination_number": 5.18, "oxygen_bond_angstrom": 2.363, "share_of_its_oxygens_on_Si": 0.33, "share_of_its_oxygens_on_Hf": 0.78}, "Ta": {"effective_coordination_number": 4.78, "oxygen_bond_angstrom": 1.929, "share_of_its_oxygens_on_Si": 0.32, "share_of_its_oxygens_on_Hf": 0.48}}, "Si_O_Si_bridges": 42, "oxygens_on_one_Si": 12, "O_O_bonds": 0}, "structure_from_the_learned_potentials": {"cell_angstrom": [10.5, 10.5, 29.0], "elements": "O Si Si O Si Si O O O O O O O O Si Si O Si O O Si O Si O O O O O O O O O Si Si Si Si O Si O O O O O O O O O Si Si Si O O Si O Si Si Si O O Si O Si O O O O O O O O Si O O O O Hf O Hf Hf O O Hf O O Hf O O O O O O O O O Hf O O O O Hf Hf O Hf Hf Hf O O Hf O Hf O O Hf Hf Hf O Hf O Hf Hf O Hf O O O O O O O O O O O O Hf O O Hf O O Hf Hf O O O O O Ca O Ta O Ta O O O O O Ta O Ta O Ta Ca O Ta O O O O", "tags": "0011110101001001111010101000011110000011100111111000010001011110000010012121122121112112222211121212122112222122222112121111111221211112222112121111111111111111111111111", "positions_angstrom": [[3.792, 8.636, 7.518], [7.759, 6.128, 5.785], [9.691, 1.148, 9.302], [4.593, 9.8, 11.918], [10.35, 8.798, 8.712], [0.439, 9.945, 11.193], [2.529, 9.743, 5.589], [4.169, 5.216, 9.728], [0.84, 8.974, 7.392], [9.582, 7.376, 8.781], [9.82, 1.981, 7.92], [0.315, 0.647, 5.9], [0.71, 8.787, 10.082], [5.934, 2.507, 5.494], [5.158, 8.145, 8.259], [3.732, 1.386, 14.539], [6.563, 1.157, 12.569], [3.2, 0.946, 9.061], [3.849, 1.955, 12.96], [5.305, 6.587, 7.877], [0.425, 2.539, 13.811], [7.894, 6.068, 7.396], [4.112, 5.727, 11.272], [7.062, 10.428, 5.449], [6.488, 3.106, 9.541], [6.581, 5.103, 5.337], [7.075, 1.338, 7.647], [5.059, 8.904, 5.211], [7.426, 7.683, 5.376], [5.169, 8.382, 9.821], [1.537, 9.732, 12.351], [6.159, 0.574, 10.092], [7.9, 3.547, 10.258], [0.003, 4.905, 5.924], [1.467, 10.311, 6.674], [2.9, 5.617, 5.718], [6.392, 8.9, 7.516], [5.436, 4.038, 5.802], [3.287, 4.42, 11.934], [3.453, 7.296, 11.277], [8.741, 2.141, 10.192], [0.161, 3.307, 5.77], [8.515, 2.015, 5.598], [5.53, 5.781, 12.074], [9.464, 9.795, 11.818], [0.448, 0.86, 10.328], [3.043, 2.086, 10.336], [6.053, 10.454, 11.568], [6.086, 1.649, 8.889], [7.073, 1.446, 6.028], [10.377, 5.223, 7.523], [4.625, 1.343, 8.226], [3.629, 8.592, 5.882], [8.66, 4.838, 9.565], [6.535, 8.962, 5.878], [9.963, 1.967, 6.3], [4.356, 5.309, 8.142], [1.429, 2.755, 12.543], [9.2, 5.596, 5.203], [2.923, 2.77, 11.871], [3.161, 9.975, 9.83], [3.927, 8.832, 10.783], [9.337, 10.105, 8.798], [1.372, 5.433, 5.25], [4.016, 4.548, 5.131], [2.956, 5.472, 7.343], [5.168, 4.098, 7.417], [2.117, 0.875, 7.747], [9.393, 2.535, 13.196], [3.246, 7.139, 5.31], [9.157, 5.873, 8.375], [8.158, 7.009, 12.648], [4.302, 7.448, 23.869], [0.689, 3.849, 20.258], [0.804, 10.262, 23.824], [5.79, 10.282, 19.424], [0.792, 6.292, 19.172], [0.804, 3.643, 22.334], [4.304, 8.894, 22.347], [9.164, 1.638, 19.387], [6.056, 5.058, 21.853], [2.631, 4.982, 19.695], [7.84, 3.922, 20.107], [4.403, 9.036, 20.249], [4.303, 3.642, 22.337], [6.059, 9.156, 17.761], [8.38, 9.71, 16.877], [6.055, 10.307, 21.863], [0.803, 5.008, 23.809], [7.801, 10.262, 23.824], [7.806, 5.009, 23.809], [2.554, 5.056, 21.854], [6.641, 1.23, 17.98], [7.132, 9.261, 14.497], [2.619, 9.849, 19.629], [7.801, 2.204, 23.865], [6.516, 3.72, 14.189], [7.801, 7.449, 23.868], [3.014, 2.506, 15.424], [6.052, 6.304, 23.439], [9.557, 5.355, 19.786], [4.301, 2.202, 23.867], [0.804, 8.896, 22.35], [9.831, 0.194, 15.864], [6.594, 10.384, 16.116], [2.554, 2.528, 22.052], [9.554, 7.781, 22.058], [7.803, 8.895, 22.348], [9.552, 10.308, 21.868], [5.86, 5.3, 19.666], [6.052, 7.781, 22.056], [2.552, 10.309, 21.865], [9.552, 6.303, 23.439], [9.552, 1.061, 23.448], [2.553, 6.304, 23.439], [9.832, 8.587, 18.535], [9.68, 5.0, 16.031], [0.803, 2.204, 23.864], [0.585, 2.56, 18.567], [6.052, 1.057, 23.446], [9.909, 9.135, 14.218], [9.738, 10.243, 19.784], [0.833, 9.118, 20.387], [6.391, 6.442, 17.655], [9.684, 4.146, 18.13], [2.276, 8.411, 18.246], [4.044, 0.681, 18.915], [9.552, 2.529, 22.054], [4.307, 10.26, 23.821], [6.036, 3.912, 18.222], [4.304, 5.008, 23.81], [4.307, 3.882, 20.259], [2.283, 3.62, 18.213], [10.095, 1.781, 16.986], [7.849, 7.966, 18.132], [9.554, 5.056, 21.852], [6.051, 2.529, 22.053], [7.802, 3.643, 22.335], [2.554, 7.782, 22.057], [1.132, 0.751, 19.171], [7.856, 2.852, 18.32], [2.553, 1.059, 23.447], [7.909, 6.543, 19.682], [0.803, 7.448, 23.868], [7.839, 3.989, 16.509], [7.055, 9.247, 11.756], [7.766, 9.406, 19.913], [2.547, 4.795, 15.148], [8.719, 5.216, 14.331], [0.734, 7.619, 17.561], [9.128, 6.744, 17.025], [8.34, 8.817, 13.089], [7.994, 1.23, 15.106], [1.004, 6.091, 16.418], [0.773, 9.234, 16.256], [7.612, 3.922, 11.849], [4.136, 6.207, 19.348], [7.142, 5.483, 13.205], [0.54, 1.051, 14.447], [1.537, 9.266, 14.245], [2.158, 7.619, 14.276], [7.585, 2.324, 13.59], [4.216, 2.535, 17.466], [3.034, 10.397, 14.585], [6.216, 5.13, 16.329], [4.474, 4.648, 16.279], [6.281, 6.22, 14.76], [0.484, 3.772, 14.897], [5.178, 1.085, 15.309]]}, "structure_after_r2SCAN": {"cell_angstrom": [10.5, 10.5, 29.0], "elements": "O Si Si O Si Si O O O O O O O O Si Si O Si O O Si O Si O O O O O O O O O Si Si Si Si O Si O O O O O O O O O Si Si Si O O Si O Si Si Si O O Si O Si O O O O O O O O Si O O O O Hf O Hf Hf O O Hf O O Hf O O O O O O O O O Hf O O O O Hf Hf O Hf Hf Hf O O Hf O Hf O O Hf Hf Hf O Hf O Hf Hf O Hf O O O O O O O O O O O O Hf O O Hf O O Hf Hf O O O O O Ca O Ta O Ta O O O O O Ta O Ta O Ta Ca O Ta O O O O", "tags": "0011110101001001111010101000011110000011100111111000010001011110000010012121122121112112222211121212122112222122222112121111111221211112222112121111111111111111111111111", "positions_angstrom": [[3.792, 8.636, 7.518], [7.759, 6.128, 5.785], [9.73, 1.13, 9.279], [4.733, 9.781, 11.917], [10.35, 8.784, 8.694], [0.59, 10.002, 11.085], [2.529, 9.743, 5.589], [4.12, 5.214, 9.712], [0.84, 8.974, 7.392], [9.572, 7.374, 8.789], [9.82, 1.981, 7.92], [0.315, 0.647, 5.9], [0.738, 8.769, 10.042], [5.934, 2.507, 5.494], [5.158, 8.145, 8.259], [3.881, 1.367, 14.332], [6.667, 1.182, 12.478], [3.212, 0.968, 9.028], [3.953, 1.955, 12.767], [5.305, 6.587, 7.877], [0.534, 2.527, 13.538], [7.894, 6.068, 7.396], [4.151, 5.79, 11.225], [7.062, 10.428, 5.449], [6.511, 3.114, 9.495], [6.581, 5.103, 5.337], [7.075, 1.338, 7.647], [5.059, 8.904, 5.211], [7.426, 7.683, 5.376], [5.184, 8.394, 9.814], [1.754, 9.722, 12.161], [6.171, 0.588, 10.042], [7.939, 3.507, 10.179], [0.003, 4.905, 5.924], [1.467, 10.311, 6.674], [2.9, 5.617, 5.718], [6.392, 8.9, 7.516], [5.436, 4.038, 5.802], [3.391, 4.472, 11.956], [3.473, 7.334, 11.261], [8.769, 2.1, 10.176], [0.161, 3.307, 5.77], [8.515, 2.015, 5.598], [5.634, 5.856, 11.882], [9.613, 10.011, 11.741], [0.583, 0.888, 10.186], [3.117, 2.181, 10.206], [6.162, 10.455, 11.5], [6.079, 1.661, 8.86], [7.073, 1.446, 6.028], [10.377, 5.223, 7.523], [4.625, 1.343, 8.226], [3.629, 8.592, 5.882], [8.687, 4.815, 9.542], [6.535, 8.962, 5.878], [9.963, 1.967, 6.3], [4.356, 5.309, 8.142], [1.508, 2.774, 12.274], [9.2, 5.596, 5.203], [3.031, 2.825, 11.728], [3.207, 10.029, 9.849], [3.967, 8.875, 10.789], [9.347, 10.093, 8.801], [1.372, 5.433, 5.25], [4.016, 4.548, 5.131], [2.956, 5.472, 7.343], [5.168, 4.098, 7.417], [2.117, 0.875, 7.747], [9.488, 2.562, 12.993], [3.246, 7.139, 5.31], [9.157, 5.873, 8.375], [8.341, 7.024, 12.256], [4.596, 7.409, 23.385], [0.975, 3.793, 19.789], [1.098, 10.223, 23.34], [6.074, 10.248, 19.07], [1.1, 6.254, 18.777], [1.098, 3.603, 21.85], [4.598, 8.855, 21.863], [9.478, 1.607, 18.994], [6.35, 5.018, 21.369], [2.928, 4.974, 19.234], [8.142, 3.878, 19.635], [4.672, 8.986, 19.787], [4.597, 3.602, 21.852], [6.288, 9.097, 17.404], [8.62, 9.716, 16.63], [6.35, 10.268, 21.379], [1.097, 4.968, 23.325], [8.095, 10.222, 23.34], [8.1, 4.97, 23.325], [2.848, 5.017, 21.369], [6.916, 1.174, 17.633], [7.391, 9.244, 14.266], [2.906, 9.82, 19.143], [8.095, 2.165, 23.381], [6.59, 3.819, 14.036], [8.095, 7.409, 23.384], [3.146, 2.463, 15.22], [6.347, 6.265, 22.955], [9.829, 5.329, 19.338], [4.596, 2.163, 23.383], [1.098, 8.856, 21.866], [9.996, 0.183, 15.536], [6.782, 10.38, 15.851], [2.848, 2.488, 21.568], [9.848, 7.742, 21.574], [8.098, 8.856, 21.864], [9.846, 10.268, 21.384], [6.167, 5.253, 19.189], [6.347, 7.742, 21.572], [2.847, 10.269, 21.381], [9.847, 6.263, 22.955], [9.846, 1.021, 22.964], [2.847, 6.264, 22.955], [10.077, 8.447, 18.179], [9.9, 5.011, 15.646], [1.098, 2.165, 23.38], [0.876, 2.542, 18.111], [6.347, 1.017, 22.962], [10.152, 8.984, 13.954], [10.01, 10.2, 19.305], [1.128, 9.117, 19.905], [6.677, 6.353, 17.265], [9.982, 4.145, 17.69], [2.602, 8.347, 17.783], [4.34, 0.664, 18.53], [9.846, 2.49, 21.57], [4.602, 10.221, 23.337], [6.345, 3.838, 17.753], [4.598, 4.968, 23.326], [4.591, 3.824, 19.761], [2.545, 3.627, 17.763], [10.195, 1.807, 16.605], [8.084, 7.904, 17.729], [9.848, 5.017, 21.368], [6.346, 2.489, 21.569], [8.096, 3.604, 21.851], [2.848, 7.743, 21.573], [1.419, 0.694, 18.589], [8.188, 2.777, 17.86], [2.847, 1.019, 22.963], [8.177, 6.498, 19.285], [1.098, 7.409, 23.384], [8.136, 3.908, 16.08], [7.229, 9.291, 11.568], [8.046, 9.348, 19.519], [2.769, 4.775, 14.811], [8.899, 5.222, 13.961], [1.014, 7.579, 17.196], [9.349, 6.739, 16.586], [8.552, 8.802, 12.843], [8.154, 1.228, 14.879], [1.244, 6.066, 16.048], [0.976, 9.265, 15.975], [7.644, 3.885, 11.757], [4.445, 6.178, 18.923], [7.296, 5.578, 12.923], [0.688, 1.026, 14.119], [1.762, 9.201, 14.044], [2.424, 7.576, 14.064], [7.683, 2.4, 13.436], [4.476, 2.526, 17.154], [3.224, 10.369, 14.397], [6.444, 5.028, 15.918], [4.687, 4.646, 15.937], [6.51, 6.326, 14.477], [0.686, 3.752, 14.605], [5.356, 1.107, 15.065]]}, "run_times": ["melt and quench of 2 cells with the learned potential PET-MAD, 64 runs (169 atoms): 2,121 to 4,996 s each on 4 vCPUs (AMD EPYC, Intel Xeon).", "r²SCAN relaxation, 128 runs (169 atoms): 104 to 1,045 s each on 16 vCPUs (AMD EPYC, Intel Xeon).", "HSE06 single point, 4 runs (169 atoms): 406 to 755 s each on 16 vCPUs (AMD EPYC)."]}